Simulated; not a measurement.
{"formula": "C10H16N8O3", "space_group": "I4_1", "property": "orbital make-up of the electronic states", "method": {"name": "r²SCAN+rVV10, with Löwdin's projections of the states", "program": "our DFT code", "known_error": "In our tests on 61 crystals, our DFT code and VASP agreed within 0.05 eV on a centre and 1 point on a share nine times in ten, but another choice of orbitals often changes a share by 10 to 60% of itself, and typically moves a centre by 0.1 eV, or by 0.3 for an early metal's d and 0.7 for a metal's p."}, "notes": ["Our DFT code projects the states on free atoms' orbitals, made orthogonal by Löwdin's method, and our own script averages over energy, so counts and shares are approximate.", "A shell's centre is the mean energy of the middle 80% of its filled states, over all its element's atoms, and its marks are the means around their 10% and 90% points. Its count includes its share of the bonds, so a formally empty shell has one too.", "Energies are from the valence-band top, and states are counted down to −12 eV. A shell may have gaps between its marks, so its centre is a mean and needn't be a level. Weight in a distant band can pull a mark far out, and the centre too.", "The shares of the highest filled and the lowest empty state are means over any states that are degenerate with them. Those within 0.3 eV can differ, since a flatter band nearby can outweigh that state.", "The rest of the states lies in shells that aren't named, such as most elements' outer s, or in no orbital, as between the atoms.", "The remaining notes are on the crystal's structure and ground state.", "In a crystal of molecules, the gap in r²SCAN+rVV10 was typically 35 to 45% narrower than by G₀W₀ in our tests."], "caution": "Some of these results are doubtful; see the notes after them.", "values": {"filled_shells": {"C 2p": {"electrons_per_atom": 2.5, "centre_eV": -5.95, "lower_mark_eV": -10.1, "upper_mark_eV": -1.3}, "H 1s": {"electrons_per_atom": 0.6, "centre_eV": -7.08, "lower_mark_eV": -10.4, "upper_mark_eV": -3.8}, "O 2p": {"electrons_per_atom": 4.8, "centre_eV": -4.15, "lower_mark_eV": -8.1, "upper_mark_eV": -1.6}, "N 2p": {"electrons_per_atom": 3.6, "centre_eV": -5.26, "lower_mark_eV": -10.2, "upper_mark_eV": -1.6}}, "shares_within_0.3_eV_of_the_valence_band_top_percent": {"C 2p": 80, "N 2p": 18, "O 2p": 1, "the rest": 1}, "shares_within_0.3_eV_of_the_conduction_band_bottom_percent": {"N 2p": 47, "C 2p": 45, "H 1s": 2, "O 2p": 1, "the rest": 5}, "shares_of_the_highest_filled_state_percent": {"C 2p": 82, "N 2p": 17, "O 2p": 1, "the rest": 1}, "shares_of_the_lowest_empty_state_percent": {"N 2p": 46, "C 2p": 46, "H 1s": 2, "O 2p": 1, "the rest": 5}}, "structure": {"cell": {"a": 9.565, "c": 13.747}, "sites": [["C", "8b", 0.002, 0.2151, -0.0064], ["C", "8b", 0.0286, 0.0696, 0.7437], ["C", "8b", 0.051, 0.2928, 0.7533], ["C", "8b", 0.0614, 0.804, 0.0945], ["C", "8b", 0.1837, 0.2401, 0.75], ["H", "8b", 0.0061, 0.9197, 0.3609], ["H", "8b", 0.0196, 0.4004, 0.7593], ["H", "8b", 0.0403, 0.6763, 0.481], ["H", "8b", 0.061, 0.1219, 0.9731], ["H", "8b", 0.0796, 0.7693, 0.9396], ["H", "8b", 0.0758, 0.7143, 0.2824], ["H", "8b", 0.1707, 0.7865, 0.4607], ["H", "8b", 0.212, 0.2856, 0.4998], ["O", "4a", 0, 0, 0.3171], ["O", "8b", 0.009, 0.7485, 0.1669], ["N", "8b", 0.0453, 0.8125, 0.749], ["N", "8b", 0.0801, 0.7467, 0.4323], ["N", "8b", 0.0981, 0.3311, -0.0068], ["N", "8b", 0.1131, 0.6734, 0.3463]], "relaxed_in": "r²SCAN+rVV10", "starting_structure": "a measured one from the Crystallography Open Database"}, "ground_state": {"method": "r²SCAN+rVV10", "program": "our DFT code", "energy_above_hull_meV_per_atom": 204, "magnetic_order": "none"}, "notes_on_the_results": {"notes": ["What a shell has below the lowest energy that is counted, as in the 2s bands of N, O and F, is left out, so its count can be short. That limit may run through a band here, so the marks and centres of C 2p, H 1s and N 2p may depend on it.", "The remaining notes are on the crystal's structure and ground state.", "Its volume ends 7% smaller than in the measured structure from which it began. The calculation leaves out thermal and zero-point expansion."]}, "run_times": {"this_property": ["Our DFT code, r²SCAN+rVV10 single point with density of states (74 atoms, 4×4×4 k-mesh, 8×8×8 k-mesh for the density of states): 3.8 min on 16 vCPUs (Intel Xeon)."]}}